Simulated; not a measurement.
{"formula": "Ba2LaGaSe5", "space_group": "Cmc2_1", "property": "orbital make-up of the electronic states", "method": {"name": "r²SCAN+rVV10, with Löwdin's projections of the states", "program": "our DFT code", "known_error": "In our tests on 61 crystals, our DFT code and VASP agreed within 0.05 eV on a centre and 1 point on a share nine times in ten, but another choice of orbitals often changes a share by 10 to 60% of itself, and typically moves a centre by 0.1 eV, or by 0.3 for an early metal's d and 0.7 for a metal's p."}, "notes": ["Our DFT code projects the states on free atoms' orbitals, made orthogonal by Löwdin's method, and our own script averages over energy, so counts and shares are approximate.", "A shell's centre is the mean energy of the middle 80% of its filled states, over all its element's atoms, and its marks are the means around their 10% and 90% points. Its count includes its share of the bonds, so a formally empty shell has one too.", "Energies are from the valence-band top, and states are counted down to −12 eV, or −17 for Ba 5p, La 5d, Ga 4s, Ga 4p and Se 4p. A shell may have gaps between its marks, so its centre is a mean and needn't be a level. Weight in a distant band can pull a mark far out, and the centre too.", "The shares of the highest filled and the lowest empty state are means over any states that are degenerate with them. Those within 0.3 eV can differ, since a flatter band nearby can outweigh that state.", "The rest of the states lies in shells that aren't named, such as most elements' outer s, or in no orbital, as between the atoms. Most metals' empty p shells aren't projected on, so their neighbours' counts and shares take in part of that weight.", "The empty d shell of Ba is projected on for the shares, and not for the counts.", "The d shells of Ba and La are wide enough to take in part of the neighbours' states, so their weight in the filled states can be too high.", "The f shell of La is empty in the free atom, so its count is mixed in from other states, and its weight in the filled states depends much on the projection.", "These states are calculated without spin–orbit coupling, which would split Ba 5p and Se 4p.", "The remaining notes are on the crystal's structure and ground state.", "The gap in r²SCAN+rVV10 is typically 20 to 30% too narrow, by our tests."], "caution": "The crystal's structure or ground state is in some doubt; see the notes after the results.", "values": {"filled_shells": {"Ba 5p": {"electrons_per_atom": 6.0, "centre_eV": -12.09, "lower_mark_eV": -12.7, "upper_mark_eV": -11.0}, "La 5d": {"electrons_per_atom": 1.8, "centre_eV": null, "lower_mark_eV": null, "upper_mark_eV": -0.8}, "La 4f": {"electrons_per_atom": 0.2, "centre_eV": -0.86, "lower_mark_eV": -3.3, "upper_mark_eV": -0.3}, "Ga 4s": {"electrons_per_atom": 1.1, "centre_eV": -6.7, "lower_mark_eV": -12.8, "upper_mark_eV": -4.8}, "Ga 4p": {"electrons_per_atom": 1.8, "centre_eV": null, "lower_mark_eV": null, "upper_mark_eV": -1.9}, "Se 4p": {"electrons_per_atom": 4.9, "centre_eV": -1.45, "lower_mark_eV": -3.4, "upper_mark_eV": -0.5}}, "shares_within_0.3_eV_of_the_valence_band_top_percent": {"Se 4p": 90, "La 4f": 3, "Ba 5d": 2, "La 5d": 2, "the rest": 3}, "shares_within_0.3_eV_of_the_conduction_band_bottom_percent": {"Ga 4s": 32, "Se 4p": 26, "Ga 4p": 20, "Ba 5d": 5, "La 5d": 2, "La 4f": 1, "the rest": 13}, "shares_of_the_highest_filled_state_percent": {"Se 4p": 91, "La 4f": 4, "La 5d": 2, "Ba 5d": 1, "the rest": 2}, "shares_of_the_lowest_empty_state_percent": {"Ga 4s": 32, "Se 4p": 22, "Ga 4p": 20, "Ba 5d": 6, "La 5d": 3, "La 4f": 1, "the rest": 17}}, "structure": {"cell": {"a": 4.285, "b": 18.936, "c": 13.461}, "sites": [["Ba", "4a", 0, 0.1187, 0], ["Ba", "4a", 0, 0.1243, 0.3495], ["La", "4a", 0, 0.1984, 0.6552], ["Ga", "4a", 0, 0.4457, 0.2691], ["Se", "4a", 0, 0.0322, 0.6711], ["Se", "4a", 0, 0.2987, 0.006], ["Se", "4a", 0, 0.3201, 0.3156], ["Se", "4a", 0, 0.3503, 0.6738], ["Se", "4a", 0, 0.4957, 0.9228]], "relaxed_in": "r²SCAN+rVV10", "starting_structure": "a guess, made by putting other elements into a known structure and scaling its cell"}, "ground_state": {"method": "r²SCAN+rVV10", "program": "our DFT code", "energy_above_hull_meV_per_atom": 28, "magnetic_order": "none"}, "notes_on_the_results": {"notes": ["Part of La 5d lies far down, among the s bands, which pull its lower mark down to −11.1 eV, and can pull its centre too, which comes out at −2.60 eV, so neither is given as a value.", "Part of Ga 4p lies far down, among the s bands, which pull its lower mark down to −12.5 eV, and can pull its centre too, which comes out at −5.23 eV, so neither is given as a value.", "The highest energy at which Ba 5p holds most of the states is −11.85 eV, with no empty range between that and the next filled states.", "The remaining notes are on the crystal's structure and ground state.", "The crystal's relaxation moved far from the starting structure.", "The crystal lies 28 meV per atom above another structure of this formula, one from OQMD in space group Pnma."]}, "run_times": {"this_property": ["Our DFT code, r²SCAN+rVV10 single point with density of states, 2 runs (18 atoms, 108 k-points, 845-point k-mesh for the density of states): 4.9 to 5.1 min each on 16 vCPUs (Intel Xeon).", "Of these, the runs added for the analysis of the shells (methods run: r²SCAN+rVV10) used 78 vCPU-minutes.", "Of these, the runs added for the analysis of the band edges (methods run: r²SCAN+rVV10) used 81 vCPU-minutes.", "A calculation may also rest on runs that weren't added for it."]}}